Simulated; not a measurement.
{"formula": "MgZr4Ag", "space_group": "P4/mmm", "property": "electric field gradients and quadrupole couplings", "method": {"name": "r²SCAN", "program": "dft", "known_error": "In our tests on 74 crystals, 83 quadrupole couplings of various elements lay typically 10% from the measured ones, and within 25% four times in five, though small ones can be far off."}, "notes": ["The gradients are for atoms at rest. Vzz is the tensor's principal value of largest size. A coupling is the size of eQVzz/h, for the isotope's tabulated quadrupole moment Q (Stone, IAEA, INDC(NDS)-0833, 2021). A site's number counts its element's sites in the structure's order."], "caution": "Some of these results are doubtful; see the notes after them.", "structure": {"cell": {"a": 3.165, "c": 13.353}, "sites": [["Mg", "1a", 0, 0, 0], ["Zr", "2g", 0, 0, 0.3474], ["Zr", "2h", 0.5, 0.5, 0.1836], ["Ag", "1d", 0.5, 0.5, 0.5]], "relaxed_in": "r²SCAN", "starting_structure": "a calculated one from the Alexandria database"}, "values": {"sites": {"Mg": {"Vzz_1e21_V_per_m2": -1.2, "asymmetry": 0.0, "Vzz_axis": "along c", "isotope": "25Mg", "quadrupole_coupling_size_MHz": 5.78, "highest_NQR_line_MHz": 1.73}, "Zr1": {"Vzz_1e21_V_per_m2": -0.14, "asymmetry": 0.0, "isotope": "91Zr", "quadrupole_coupling_size_MHz": 0.58, "highest_NQR_line_MHz": 0.174}, "Zr2": {"Vzz_1e21_V_per_m2": -0.49, "asymmetry": 0.0, "isotope": "91Zr", "quadrupole_coupling_size_MHz": 2.07, "highest_NQR_line_MHz": 0.622}, "Ag": {"Vzz_1e21_V_per_m2": -4.62, "asymmetry": 0.0}}}, "ground_state": {"method": "r²SCAN", "program": "dft", "energy_above_hull_meV_per_atom": 33, "magnetic_order": "none"}, "notes_on_the_results": {"notes": ["At Zr1, Zr2 and Ag, a coarser mesh of k-points may change the gradient by up to a quarter, or by 0.04 × 10²¹ V/m² where it is small."]}, "run_times": {"this_property": ["r²SCAN single point with electric field gradients (6 atoms, 2,888 k-points): 10 s on 16 vCPUs (AMD EPYC).", "r²SCAN single point with electric field gradients (6 atoms, 1,350 k-points): 22 s on 4 vCPUs (AMD EPYC).", "Together these used 4.1 vCPU-minutes."]}}